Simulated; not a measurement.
{"formula": "Ag2GeTeO6", "space_group": "R3", "property": "Seebeck coefficient against doping and temperature", "of": {"carriers": "electrons"}, "method": {"name": "Boltzmann equation at a constant relaxation time, on r²SCAN's bands with spin–orbit coupling", "program": "The DFT code and BoltzTraP2 26.3.1", "known_error": "In our tests on 18 doped crystals with gaps under 1 eV in r²SCAN, it missed 76 measured coefficients by 24 μV/K in the median, and nine in ten by under 100."}, "notes": ["BoltzTraP2 interpolated the bands from 277 k-points that symmetry leaves distinct, and misses further points near the edges by about 1 meV.", "Each mass is that of one parabolic band with as many electrons and the same conductivity or Seebeck coefficient. Those are of the electrons alone, and count the undoped crystal's own among them.", "The values without an axis are for grains of all orientations side by side.", "While one sign of carrier conducts, the coefficient depends on how the relaxation time changes with energy, and not on its length. The second set of values has scattering in proportion to the density of states, which in doped crystals missed measurements by more, nearly always falling short, and sometimes had the wrong sign.", "The highest power factor is sought among the dopings of 10¹⁷ to 10²¹ per cm³ that give the coefficient the carriers' own sign, and leave the Fermi level within 0.5 eV of the gap.", "Doping only moves the Fermi level in the static crystal's bands, which is crude at 10²¹ per cm³. Phonon drag and polarons are left out, and whether the crystal can be so doped or so heated isn't calculated.", "The remaining notes are on the crystal's structure and ground state.", "r²SCAN puts Cu's and Ag's filled d levels too high, so such a compound's gap is typically 0.8 to 1.5 eV too narrow, and can close."], "caution": "Some of these results are doubtful; see the notes after them.", "structure": {"cell": {"a": 5.115, "c": 17.043}, "sites": [["Ag", "3a", 0, 0, 0], ["Ag", "3a", 0, 0, 0.2862], ["Ge", "3a", 0, 0, 0.4788], ["Te", "3a", 0, 0, 0.8062], ["O", "9b", 0.0096, 0.3891, 0.0786], ["O", "9b", 0.0504, 0.7169, 0.5388]], "relaxed_in": "r²SCAN", "starting_structure": "a calculated one, made by putting other elements into a structure from the Materials Project or the Crystallography Open Database and relaxing it with the learned potential PET-OMat"}, "values": {"net_doping_per_cm3": [1e+18, 1e+19, 1e+20, 1e+21], "seebeck_coefficient_microvolt_per_K": {"300 K": [-330, -149, -41, null], "600 K": [-420, -229, -79, null], "900 K": [-361, -277, -113, null]}, "seebeck_coefficient_with_scattering_by_density_of_states_microvolt_per_K": {"300 K": [-281, -110, -22, null], "600 K": [-370, -182, -47, null], "900 K": [-365, -228, -72, null]}, "seebeck_coefficient_by_axis_microvolt_per_K": {"a": {"300 K": [-330, -149, -41, null], "600 K": [-420, -229, -79, null], "900 K": [-380, -278, -113, null]}, "c": {"300 K": [-331, -150, -41, null], "600 K": [-420, -230, -80, null], "900 K": [-324, -277, -114, null]}}, "conductivity_over_relaxation_time_1e18_per_ohm_m_s": {"300 K": [0.098, 0.96, 8.6, null], "600 K": [0.094, 0.93, 8.5, null], "900 K": [0.18, 0.91, 8.3, null]}, "conductivity_over_relaxation_time_by_axis_1e18_per_ohm_m_s": {"a": {"300 K": [0.1, 0.98, 8.8, null], "600 K": [0.096, 0.95, 8.6, null], "900 K": [0.18, 0.93, 8.4, null]}, "c": {"300 K": [0.094, 0.92, 8.4, null], "600 K": [0.091, 0.89, 8.3, null], "900 K": [0.18, 0.88, 8.1, null]}}, "undoped_seebeck_coefficient_microvolt_per_K": {"600 K": -489, "900 K": -337}, "undoped_seebeck_coefficient_with_scattering_by_density_of_states_microvolt_per_K": {"600 K": -616, "900 K": -395}, "undoped_seebeck_coefficient_by_axis_microvolt_per_K": {"a": {"600 K": -544, "900 K": -372}, "c": {"600 K": -383, "900 K": -269}}, "undoped_conductivity_over_relaxation_time_1e18_per_ohm_m_s": {"600 K": 0.0059, "900 K": 0.14}, "undoped_conductivity_over_relaxation_time_by_axis_1e18_per_ohm_m_s": {"a": {"600 K": 0.0058, "900 K": 0.13}, "c": {"600 K": 0.0061, "900 K": 0.14}}, "undoped_carriers_of_each_sign_per_cm3": {"600 K": 5.6e+16, "900 K": 1.4e+18}, "fermi_level_above_the_conduction_band_bottom_eV": {"300 K": [-0.03, 0.05, 0.26, null], "600 K": [-0.12, 0.01, 0.25, null], "900 K": [-0.18, -0.04, 0.23, null]}, "conductivity_mass_in_electron_masses": {"300 K": [0.29, 0.29, 0.33, null], "600 K": [0.3, 0.3, 0.33, null], "900 K": [0.31, 0.31, 0.34, null]}, "seebeck_mass_in_electron_masses": {"300 K": [0.28, 0.28, 0.29, null], "600 K": [0.28, 0.29, 0.3, null], "900 K": [0.29, 0.29, 0.3, null]}, "highest_power_factor_over_relaxation_time_1e10_W_per_m_K2_s": {"300 K": 2.2, "600 K": 6.0, "900 K": 11}, "doping_at_that_power_factor_per_cm3": {"300 K": 1e+19, "600 K": 4e+19, "900 K": 7e+19}, "seebeck_coefficient_at_that_power_factor_microvolt_per_K": {"300 K": -132, "600 K": -132, "900 K": -134}, "gap_of_these_bands_eV": 0.8}, "ground_state": {"method": "r²SCAN", "program": "dft", "energy_above_hull_meV_per_atom": 0, "magnetic_order": "none"}, "notes_on_the_results": {"notes": ["The undoped crystal's own electrons and holes change the coefficient by 10 μV/K or more up to 10¹⁸ per cm³ at 900 K, and the second set's often at heavier doping and lower temperature too. Those values hang on the gap, and on giving electrons and holes the same relaxation time. r²SCAN usually makes a gap too narrow. HSE06 gives these bands a gap of 1.97 eV.", "The bands have a gap of 0.80 eV, against a gap of 0.84 eV without spin–orbit coupling.", "Within 0.3 eV of their bottom, the conduction bands have minima at Γ (one valley).", "The undoped values hang on the gap, and the coefficient above all on the assumption that electrons and holes have the same relaxation time. At 600 K they hold only for a perfect crystal, since a real one's defects can outnumber so few carriers. At 300 K the gap is too wide for the sums to give them.", "A null Seebeck coefficient at one doping is where the Fermi level would lie over 0.5 eV beyond the gap, which wasn't calculated."]}, "run_times": {"this_property": ["r²SCAN+SOC single point with band energies, 3 runs (10 atoms, 196 k-points): from 14 s (bands at 56 k-points) to 95 s (bands at 225 k-points) on 16 vCPUs, summing to 2.1 min.", "BoltzTraP2, band interpolation and Boltzmann transport (10 atoms, 14 bands, 277 irreducible k-points): 10 s on 4 vCPUs (AMD EPYC).", "BoltzTraP2, band interpolation and search for valleys (10 atoms, 14 bands, 277 irreducible k-points): 3 s on 4 vCPUs (AMD EPYC).", "Together these used 34 vCPU-minutes."]}}